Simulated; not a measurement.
{"property": "migration barrier of a dopant or an impurity", "host": "MgO", "host_structure": "rock-salt", "guest": "F", "defect": "interstitial F", "charge": -1, "unpaired_electrons": 0, "choice_of_charge": "A rough first look in r²SCAN tried the charges +1 and −1. This one was taken as the lowest of those over part of the gap. It needn't be the stable one at a given Fermi level.", "definition": "The highest point of the lowest path that was found on which the guest can travel without end in at least one direction, counted from the defect's lowest form (a form is a relaxed local minimum), at a fixed charge and spin. As for diffusion in equilibrium, the path needn't pass through that form, though a guest that starts there has to get out of it first. The guest may take a host atom's site while that atom stays beside it (within 3.3 Å for the lowest form, unless the path has a lower one, and about 4.7 Å on the way, or 0.3 Å more in the larger cell). It leaves out the energy to form the defect, and any trapping at others.", "method": "Plane-wave PAW DFT in our DFT code, on the host's r²SCAN lattice, with the supercell fixed and all atoms free. Forms were relaxed from many starts and joined by climbing-image elastic bands, in r²SCAN at 420 eV, in 128 sites with one mean-value k-point. The search then went on from its low forms and hops in 250 sites with the Γ point. In all it took 39 relaxations and 15 bands in r²SCAN. r²SCAN's barrier is from single points on the deciding structures, at 520 eV with one mean-value k-point. HSE06's adds to each of those the change from r²SCAN to HSE06 in the 128-site cell, where both relaxed the forms and the bands. HSE06 had no search of its own. The barrier has no spin polarisation. Single points at 420 eV, with the searches' k-points, then tested the lowest form and the highest saddle against r²SCAN's triplet and, if that lay under 2.5 eV above, against a start with opposite spins. Warnings about magnetism can come from those. A charged cell has a uniform background, and no correction, which would nearly cancel in a barrier. There is no zero-point, thermal, spin–orbit or added dispersion term.", "known_errors": "Against measured barriers of interstitials, r²SCAN missed 13 in covalent semiconductors, mostly silicon, by 0.11 eV on average (at worst 0.75 too low); 5 of H, Li and He in TiO₂, SnO₂ and In₂O₃ by 0.42 eV on average (at worst 1.15 too low); and 10 loosely measured ones, most in nitrides, by 0.43 eV on average (at worst 1.15 too low). HSE06 did about as well. None was of a halogen or in HfO₂, ZrO₂ or Al₂O₃, and a measured barrier can include trapping or be along a harder direction. The search can miss a lower form or path. A second one, with other random starts and twice the effort, moved 3 of 97 barriers by over 0.1 eV. VASP, on the same structures, came within 0.02 eV of 18 r²SCAN barriers of closed-shell defects in hosts with a gap, on average, and 0.11 at worst.", "migration_barrier_eV": {"r2SCAN": 0.83, "HSE06": 0.8}, "r2SCAN_barrier_is_for_travel": "in all three dimensions", "directions": {"about": "These are r²SCAN's as relaxed, and those by extent count from form A. Directions and planes are in the conventional cell, and stand for their equivalents, which together may span more dimensions than one path does. All but the lowest had a lighter search, and so are upper bounds.", "r2SCAN_barriers_by_extent_of_travel_eV": {"in all three dimensions": 0.84}}, "path": {"about": "Structures and energies here are r²SCAN's as relaxed, before the final single points, and energies count from form A. A letter stands for all of a form's copies by symmetry, and a hop may be taken either way. Up to five of the lowest forms are listed, with those on the path. Other atoms than those named may lie well off their sites.", "forms": {"A": {"r2SCAN_energy_eV": 0.0, "is": "F between the sites. Nearest to the guest are 4 Mg at 1.88 Å and 4 O at 2.18 Å."}}, "hops": [{"hop": 1, "between": ["A", "A"], "largest_moves": "F by 2.1 Å", "r2SCAN_energies_along_it_eV": [0.0, 0.27, 0.84, 0.51, 0.11, 0.0], "is_the_highest": true}], "a_sequence_of_hops_that_repeats": [1], "at_the_highest_saddle": "Nearest to the guest are 2 Mg at 1.78 Å and 2 O at 2.11 Å."}, "r2SCAN_as_relaxed_by_sites_in_the_supercell_eV": {"128": 0.9, "250": 0.84, "128, for the larger cell's form and saddle": 0.9}, "structures": {"about": "The cells are the host's r²SCAN ones. The atoms are those within 4.5 Å of the guest, in Å from it, as r²SCAN relaxed them. The saddle needn't lie beside the lowest form.", "space_group": "Fm-3m (225)", "conventional_cell_ang": [[4.204, 0.0, 0.0], [0.0, 4.204, 0.0], [0.0, 0.0, 4.204]], "supercell_ang": [[0.0, 10.511, 10.511], [10.511, 0.0, 10.511], [10.511, 10.511, 0.0]], "lowest_form": ["F 0.00 0.00 0.00", "Mg -1.08 1.08 -1.08", "Mg -1.08 -1.08 1.08", "Mg 1.08 -1.08 -1.08", "Mg 1.08 1.08 1.08", "O -1.26 -1.26 -1.26", "O 1.26 1.26 -1.26", "O 1.26 -1.26 1.26", "O -1.26 1.26 1.26", "O -3.17 1.06 -1.06", "O -1.06 1.06 -3.17", "O -3.17 -1.06 1.06", "O -1.06 3.17 -1.06", "O 1.06 -1.06 -3.17", "O -1.06 -3.17 1.06", "O 1.06 -3.17 -1.06", "O 3.17 -1.06 -1.06", "O -1.06 -1.06 3.17", "O 3.17 1.06 1.06", "O 1.06 3.17 1.06", "O 1.06 1.06 3.17", "Mg -3.18 -1.08 -1.08", "Mg -1.08 -1.08 -3.18", "Mg -3.18 1.08 1.08", "Mg 1.08 1.08 -3.18", "Mg -1.08 -3.18 -1.08", "Mg 3.18 1.08 -1.08", "Mg -1.08 3.18 1.08", "Mg 3.18 -1.08 1.08", "Mg 1.08 -3.18 1.08", "Mg 1.08 3.18 -1.08", "Mg -1.08 1.08 3.18", "Mg 1.08 -1.08 3.18"], "highest_saddle": ["F 0.00 0.00 0.00", "Mg 0.00 -1.26 -1.26", "Mg 0.00 1.26 1.26", "O 0.00 -1.49 1.49", "O 0.00 1.49 -1.49", "Mg -1.92 -1.07 1.07", "Mg 1.92 -1.07 1.07", "Mg -1.92 1.07 -1.07", "Mg 1.92 1.07 -1.07", "O -2.07 -1.09 -1.09", "O -2.07 1.09 1.09", "O 2.07 -1.09 -1.09", "O 2.07 1.09 1.09", "O 0.00 1.08 3.23", "O 0.00 -3.23 -1.08", "O 0.00 -1.08 -3.23", "O 0.00 3.23 1.08", "Mg 0.00 -1.11 3.30", "Mg 0.00 -3.30 1.11", "Mg 0.00 1.11 -3.30", "Mg 0.00 3.30 -1.11", "Mg -2.11 -3.18 -1.04", "Mg -2.11 1.04 3.18", "Mg 2.11 1.04 3.18", "Mg 2.11 -3.18 -1.04", "Mg -2.11 -1.04 -3.19", "Mg 2.11 -1.04 -3.18", "Mg -2.11 3.19 1.04", "Mg 2.11 3.19 1.04", "O -2.12 -1.05 3.22", "O -2.12 -3.22 1.05", "O 2.12 -3.22 1.05", "O 2.12 -1.05 3.22", "O -2.12 1.05 -3.22", "O 2.12 1.05 -3.22", "O -2.12 3.22 -1.05", "O 2.12 3.22 -1.05", "Mg -4.15 -1.04 -1.04", "Mg -4.15 1.04 1.04", "Mg 4.15 -1.04 -1.04", "Mg 4.15 1.04 1.04", "O -4.16 -1.05 1.05", "O 4.16 -1.05 1.05", "O -4.16 1.05 -1.05", "O 4.16 1.05 -1.05"]}, "warnings_in_any_run_including_those_set_aside": {"cutoff_below_recommended": "The cutoff of 420 eV is below the recommended 500 eV.", "lost_moment": "An atom or the cell lost its initial magnetic moment."}, "run_times": ["a first look at one charge, with several r²SCAN relaxations side by side, in our DFT code (129 atoms): 143 s on 16 vCPUs (AMD EPYC).", "a stretch of the search, which is many r²SCAN relaxations and elastic bands, in our DFT code, 2 runs (129 to 251 atoms): 683 to 1,734 s each on 16 vCPUs (AMD EPYC).", "r²SCAN single point, in our DFT code, 2 runs (129 atoms): 23 to 37 s each on 16 vCPUs (AMD EPYC).", "r²SCAN single point, at the higher cutoff and on the finer mesh, in our DFT code, 2 runs (251 atoms): 58 to 65 s each on 16 vCPUs (AMD EPYC).", "relaxations in r²SCAN and then in HSE06, in our DFT code (129 atoms): 96 s on 16 vCPUs (AMD EPYC).", "elastic bands in r²SCAN and then in HSE06, with their ends' relaxations, in our DFT code (129 atoms): 375 s on 16 vCPUs (AMD EPYC).", "HSE06 single point, in our DFT code (129 atoms): 95 s on 16 vCPUs (AMD EPYC).", "r²SCAN single points that test a closed shell against spin-polarised states, in our DFT code, 3 runs (129 to 251 atoms): 52 to 140 s each on 16 vCPUs (AMD EPYC)."]}